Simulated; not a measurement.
{"formula": "Sr2(NO3)(OH)3", "space_group": "P-62m", "property": "point defect", "of": {"defect": "interstitial H"}, "method": {"name": "r²SCAN supercell at one k-point, searched from several starting structures in PBEsol, corrected for its size, and set against HSE06's band edges", "program": "VASP 6.6.1, with our DFT code for the band edges and the permittivity, and pydefect 0.10.1 for the correction"}, "notes": ["Charges from +1 to −1 were calculated, in a supercell of 72 atoms whose images lie 9.7 Å apart. There, at one mean-value k-point, away from Γ, VASP relaxed twelve defect structures with PBEsol, and then, with r²SCAN, the best at each charge that the defect held. A relaxation stops, often at its first step in the second functional, once it is predicted to gain under 4 meV more in the first or 8 meV in the second, and that gain is counted. One that runs out of steps may have up to 50 meV left. The size correction (after Kumagai and Oba) uses a static permittivity of 7.8 to 8.8 by axis.", "Only its likeliest places were calculated, so a lower one may have been missed. Only the nearest neighbours are listed, so longer bonds may be left out.", "The remaining notes are on the crystal's structure and ground state.", "The gap in r²SCAN is typically 20 to 30% too narrow, by our tests."], "caution": "Some of these results are doubtful; see the notes after them.", "structure": {"cell": {"a": 6.596, "c": 3.555}, "sites": [["Sr", "2c", "1/3", "2/3", 0], ["N", "1a", 0, 0, 0], ["H", "3g", 0.3082, 0, 0.5], ["O", "3f", 0.8102, 0, 0], ["O", "3g", 0.4543, 0, 0.5]], "relaxed_in": "r²SCAN", "starting_structure": "a measured one from the Crystallography Open Database"}, "values": {"stable_charges": null, "transition_levels": null, "formation_energy_with_fermi_level_at_valence_band_top_eV": null, "formation_energy_with_fermi_level_in_mid_gap_eV": null}, "ground_state": {"method": "r²SCAN", "program": "our DFT code", "energy_above_hull_meV_per_atom": 0, "magnetic_order": "none"}, "notes_on_the_results": {"notes": ["The band edges are HSE06's, by our DFT code, 4.7 eV apart. Aligned by the mean electrostatic potential, HSE06's valence-band top lies 0.85 eV below r²SCAN's, and its conduction-band bottom 0.59 eV above r²SCAN's, whose gap is 3.30 eV with the supercell's settings. Unless it is said below, a deep level stays put while those edges move, so its depth changes by that edge's shift.", "The defect's levels aren't settled, since at a charge of −1 a run didn't finish or didn't settle.", "The study goes on without counting those runs of the defect, so none of the numbers below is settled. As the Fermi level rises through the gap, the defect's charge goes from +1 to −1. (+1/−1) lies 3.51 eV above the valence-band top and 1.23 eV below the conduction-band bottom. It takes more than one electron at once (negative U), and there the charge 0 lies 0.30 eV higher. A missing state could only deepen the donor level.", "At a charge of +1, it has 1 O at 1.00 Å, and one H atom has moved 0.8 Å away from it. At a charge of −1, it has 1 N at 1.04 Å.", "Formation energy, not settled: 1.27 eV with the Fermi level in mid-gap (−1.11 eV at the valence-band top and 1.17 eV at the conduction-band bottom), with a chemical potential, counted from the element at 0 K, of −1.65 eV for H, in equilibrium with N₂ gas at 1000 K and 1 bar, solid Sr(OH)₂ from the Materials Project and solid SrO from the Materials Project. By these energies the crystal can't form from H₂, N₂ and O₂ at 1000 K and 1 bar (−0.71 eV for H, −1.03 eV for N and −1.10 eV for O), so the growth that needs the least of those gases is taken, whether or not it is the best. Where the energy is below zero, the defect would form until it had moved the Fermi level. From H₂ gas at 1000 K and 1 bar, whatever else that would form, H⁺ costs −2.05 eV with the Fermi level at the valence-band top.", "At a charge of −1 the defect can capture a hole from the valence-band top, which frees 3.21 eV. Its luminescence isn't settled, since its level (0/−1) turns on whether one of its orbitals moves with a band edge, which is in doubt, so these numbers are only for information. The atoms then rearrange, by 6.0 amu^½ Å in mass-weighted distance, and give 2.27 eV to phonons, so the emission peaks at 0.94 eV. Of that relaxation, 0.46 eV is the correction for the cell's size, mostly for the ions' polarisation beyond it. The motion and its forces are only those within the cell. An atom moves by 1.5 Å or more, so that distance is too long if a like site lies nearer. By the forces that set off that motion, the phonons' mean energy is 28 meV, and so the Huang–Rhys factor is 80. That makes the band 0.60 eV wide at half its height in the cold, and 0.85 eV at 300 K. The two states' parabolas cross 0.10 eV up, which is the classical barrier to capture without light. Any error in HSE06's gap passes into these energies. This capture is at the level (0/−1), 3.21 eV above the valence-band top and 1.53 eV below the conduction-band bottom. That isn't among the levels above, since the state at a charge of 0 misses being stable by 0.30 eV where it comes nearest. In that state, with one unpaired electron and 46% of the atoms' spin on two N, it has 1 O at 1.01 Å, and one H atom has moved 0.8 Å away from it.", "At a charge of −1 at least one starting structure didn't settle, or rearranged the whole cell, and is left out."], "on_the_method": {"known_error": "This sort of defect wasn't checked systematically, but donors' levels deeper than 0.1 eV were 0.4 eV from measured ones on average, and anion vacancies' 0.6 eV; formation energies were 0.5 eV off for Schottky and Frenkel pairs, nearly all in halides, and a like calculation of neutral oxygen vacancies was 0.8 eV off."}}, "run_times": {"this_property": ["Our DFT code, r²SCAN single point (12 atoms, 112 k-points): 6 s on 4 vCPUs (AMD EPYC).", "Our DFT code, HSE06 single point with band energies (12 atoms, 54 k-points, bands at 2 k-points): 23 s on 16 vCPUs (AMD EPYC).", "Our DFT code, r²SCAN single point with band energies (12 atoms, 200 k-points, bands at 4 k-points): 7 s on 4 vCPUs (AMD EPYC).", "Our DFT code, r²SCAN DFPT Γ-point phonons, permittivity and Born charges with their ground state (12 atoms, 112 k-points, further k-points of its own for the field's response): 17 s on 16 vCPUs (AMD EPYC).", "pydefect, finite-size charge corrections, 14 runs: 2 to 4 s each on 4 vCPUs, summing to 37 s.", "Its runs, timed or not, include those on the perfect crystal, and any on an element, but not those behind its hull of competing phases."]}}